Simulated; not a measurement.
{"property": "binding of a point defect to a dislocation", "host": "Si", "host_structure": "diamond-cubic", "dislocation": "Frank partial of interstitial type", "burgers_vector": "1/3⟨111⟩, 3.14 Å long", "line": "⟨110⟩", "fault_plane": "{111}", "form": "5/7 ring, with every atom fourfold (rings as seen along the line)", "defect": "Pd in place of Si", "series": ["Substitutes for Si, and its vacancy, at the Frank partial of interstitial type in Si, by defect", "Pd in place of Si at the dislocations of Si, by dislocation", "Substitutional Pd at the Frank partial of interstitial type in diamond-cubic elements, by host"], "definition": "The defect's energy in the perfect crystal less that at its best place found at the core, each over the same cell without it, so that a positive value means attraction. The defect is defined by the atoms added and removed, and may take any shape. The main value has the Fermi level at the middle of each method's own gap, and on each side the charge that HSE06 makes stable there, among those found. The cores' own bands keep their filling.", "cell": "A periodic cell of 624 atoms, 15.4 Å long along the line, has two straight dislocations of opposite sign, joined by a ribbon of extrinsic stacking fault. Each lies 19 Å from the nearest other, and the cell was strained to cancel its mean stress, except along the line. One dislocation takes the defect.", "method": "Plane-wave PAW DFT in our DFT code, at 0 K, with no vibrations or spin–orbit coupling. Every run has a cutoff of 330 eV (the middle of its fade, and below the program's default for many elements) and Gaussian smearing of 0.01 eV. r²SCAN relaxed the structures, at its own lattice. The values in HSE06 and a dielectric-dependent r²SCAN hybrid (8.5% exact exchange, which is 1/ε∞ in r²SCAN) are single points on those. Each supercell's energy follows our DFT code's search for lower electronic states, magnetic ones included. The reference is a perfect supercell of 576 atoms with the same length along the line. Forces are under 0.02 eV/Å, at the k-point (¼, ¼, ¼). Charged cells have Kumagai and Oba's correction, with r²SCAN's static permittivity (a mean of 11.7), and the two cells are aligned by the potential at the atoms farthest from the cores. A charge counts only where our own test finds its carriers bound to the defect, and not spread through the cell or along a core. A carrier that only a hybrid's own relaxation would trap is missed.", "search": "At the core the learned potential PET-MAD made 66 relaxations, from unlike sites and from random leaps. At each charge of the main search another learned potential relaxed 46 starts. DFT relaxed 15 structures: the lowest of those and some sites picked for their strain or bonding, and at other charges its own lowest and some with a bond opened. The perfect crystal was searched likewise, with 6 in DFT.", "known_errors": "This kind of calculation missed its small check against measurements. In Si, r²SCAN binds neutral O 44% and neutral B 90% more strongly than measured, and neutral Au 53% more weakly, though measurements average over sites. A weaker check of sites, mostly against images of nitride alloys, passed with 9 of 10: in eight cases in GaN, AlN and diamond (four from one experiment) r²SCAN puts the solute on the observed side of the core, as its size alone would, and in GaN it picks the dislocation that gathers more Al, but not the one that gathers more Mg. Binding energies in other hosts, and the charge levels, are unchecked. In 15 repeats, a cell with 1.8 times the atoms changed r²SCAN's binding by 0.025 eV (3%) on average, and by up to 0.08 eV (20%) for a charged dopant in GaAs. In 5, a longer line changed it by 0.016 eV (1%) on average. In 29 random cases, two searches from different seeds, one twice as wide and neither with exchanges of atoms, gave main values within 0.05 eV in 25. For a vacancy and an interstitial in SiC they differed by 0.6 and 0.7 eV (19 and 66%). In 6 cases the energy at some charge differed by over 0.1 eV, so the other charges and the levels are less sure. On 67 bindings in 14 semiconductors, r²SCAN in VASP differed by 0.024 eV (2%) on average, and at most by 0.18 eV (43%), for Cu in InP. That leaves out five in which VASP ended in another spin state, and those in which it gave no value. In 58 tests of r²SCAN, PBEsol and RPBE on small cells, these settings gave forces within 0.5% of those at 600 eV with the default cores.", "charge": {"at_the_core": 0, "in_the_perfect_crystal": 0}, "binding_energy_eV": {"r²SCAN": 1.66, "HSE06": 1.84, "dielectric-dependent r²SCAN hybrid": 1.75}, "agreement": "All find attraction. They span 0.18 eV, or 10% of their mean size.", "by_charge": {"+2": {"r²SCAN at the core": "leaves holes in a band", "r²SCAN in the perfect crystal": "4 Si at 2.38–2.39 Å, 0.0 μB"}, "+1": {"r²SCAN at the core": "not calculated", "r²SCAN in the perfect crystal": "4 Si at 2.36–2.38 Å, 1.0 μB"}, "0": {"r²SCAN at the core": "4 Si at 2.33–2.44 Å, 0.0 μB", "r²SCAN in the perfect crystal": "4 Si at 2.34–2.36 Å, 0.0 μB", "binding_eV": {"r²SCAN": 1.66, "HSE06": 1.84}}, "−1": {"r²SCAN at the core": "4 Si at 2.36–2.44 Å, 1.0 μB, but not stable while the clean core is neutral, so the core itself may hold these carriers", "r²SCAN in the perfect crystal": "4 Si at 2.32–2.35 Å, 1.0 μB"}, "−2": {"r²SCAN at the core": "4 Si at 2.33–2.43 Å, 0.0 μB, but not stable while the clean core is neutral, so the core itself may hold these carriers", "r²SCAN in the perfect crystal": "4 Si at 2.32 Å, 0.0 μB, and metastable, as freeing carriers to a band gains 0.24 eV"}}, "charge_levels": {"about": "Transitions between the charges that count, in eV above the perfect crystal's valence edge, so with no shallow, hydrogen-like ones. HSE06 has only the charges that r²SCAN makes stable in or near its gap, at the core or in the crystal. The core's are given only within the window in which the clean core stays neutral, as judged by the clean array's bands and by opening a bond to trap two carriers.", "r²SCAN": {"crystal's_gap": 0.77, "in_the_perfect_crystal": {"+1/0": 0.24, "0/−1": 0.66}, "window": [0.16, 0.42], "at_the_core": "none found", "binding_eV_with_the_Fermi_level_at_the_window's_ends": [1.59, 1.66]}, "HSE06": {"crystal's_gap": 1.15, "in_the_perfect_crystal": {"+2/+1": 0.07, "+1/0": 0.36, "0/−1": 0.87}, "window": [0.19, 0.8], "at_the_core": "none found", "binding_eV_with_the_Fermi_level_at_the_window's_ends": [1.67, 1.86]}}, "by_place": {"about": "r²SCAN's binding at each unlike place that it relaxed, with the charge 0 there and in the perfect crystal.", "columns": ["x from the core's middle (Å)", "y", "the clean site's volume (% over the crystal's)", "nearest atoms", "binding (eV)"], "rows": [[0.4, 1.1, -3.9, "4 Si at 2.33–2.44 Å", 1.66], [-0.2, -0.3, -2.9, "5 Si at 2.35–2.59 Å", 1.53], [-1.8, -1.2, 5.0, "4 Si at 2.39–2.45 Å", 1.44], [2.1, 0.8, -11.9, "6 Si at 2.36–2.70 Å", 1.06], [-2.6, 2.3, 10.2, "4 Si at 2.39–2.52 Å", 0.98], [8.2, 10.3, 0.0, "4 Si at 2.33–2.37 Å", 0.2, "between the dislocations"]]}, "structures_in_r²SCAN": {"about": "Of the main states. Atoms are given in Å from the guest, with z along the line, and at the core y normal to {111}. The crystal's nearest neighbours are 2.36 Å apart. A Löwdin charge depends on its basis, and suits only a comparison of the two places.", "clean_core": {"period_ang": 3.85, "in_7.70_ang_of_line": {"rings_of_3_4_5_or_7_atoms": {"5": 4, "7": 6}, "atoms_without_their_four_usual_neighbours": {}}, "shortest_and_longest_bonds_ang": {"Si–Si": [2.26, 2.54]}, "least_and_greatest_bond_angle_deg": [86, 133]}, "at_the_core": {"ang_from_the_core's_middle": 1.1, "side": "level with its middle", "clean_site's_Voronoi_volume_percent_over_the_crystal's": -3.9, "clean_site's_neighbours": {"Si": 4}, "electron's_potential_energy_at_the_clean_site_over_the_far_atoms'_eV": 0.23, "nearest_atoms": "4 Si at 2.33–2.44 Å", "ang_off_its_site": 0.42, "host_atoms_that_moved_over_0.3_bonds": 0, "Lowdin_charge_e": 0.41, "moment_added_to_the_cell_muB": 0.0, "atoms": ["Pd 0.00 0.00 0.00", "Si 0.30 2.19 0.76", "Si 2.28 -0.25 0.46", "Si -0.12 -1.29 1.98", "Si -0.30 -1.58 -1.84", "Si -1.01 2.47 -1.23", "Si -2.17 -2.13 1.07", "Si -3.16 1.26 -1.13", "Si 2.55 -2.54 0.42", "Si -3.31 -1.23 -0.90", "Si 0.26 -0.23 -3.65", "Si 3.42 0.43 -1.45", "Si 1.43 -3.13 -1.53", "Si 0.13 2.07 -3.26", "Si -1.08 2.68 2.59", "Si 0.36 -0.11 4.04", "Si 1.42 -3.07 2.37", "Si 2.32 3.36 0.64", "Si 3.53 0.45 2.30"]}, "in_the_perfect_crystal": {"nearest_atoms": "4 Si at 2.34–2.36 Å", "ang_off_its_site": 0.14, "host_atoms_that_moved_over_0.3_bonds": 0, "Lowdin_charge_e": 0.38, "moment_added_to_the_cell_muB": 0.0, "relaxation_volume_from_the_cell's_pressure_ang3": -2.1, "atoms": ["Pd 0.00 0.00 0.00", "Si -0.22 2.32 -0.19", "Si 1.21 -0.98 1.76", "Si -2.25 -0.68 -0.17", "Si 1.09 -0.87 -1.91", "Si -0.01 -0.08 3.63", "Si 2.09 3.01 -0.13", "Si -1.19 3.12 1.79", "Si -2.20 -3.08 -0.13", "Si -3.38 -0.02 1.79", "Si 3.36 -0.09 1.83", "Si -0.03 -0.05 -3.87", "Si 3.31 -0.07 -2.01", "Si 1.13 -3.29 1.84", "Si 1.10 -3.21 -2.02", "Si -1.22 3.17 -2.11", "Si -3.41 -0.01 -2.08"]}}, "run_times": ["r²SCAN relaxation of the host alone in the dipole's cell, with a search for lower electronic states, in our DFT code (624 atoms): 403 s on 32 vCPUs (AMD EPYC).", "a search of a defect's sites and shapes, with the learned potential PET-MAD, 2 runs (576 to 624 atoms): 291 to 329 s each on 16 vCPUs (Intel Xeon).", "r²SCAN relaxation of the defect in the dipole's cell, with a search for lower electronic states, in our DFT code, 15 runs (624 atoms): 45 to 67 s each on one H100.", "relaxations with a learned potential, and not DFT, 9 runs (576 to 624 atoms): 3 to 13 s each on one shared H100.", "HSE06 single point of the defect in the dipole's cell, with a search for lower electronic states, in our DFT code, 3 runs (624 atoms): 62 to 67 s each on one H100.", "HSE06 single point of the host alone in the dipole's cell, with a search for lower electronic states, in our DFT code (624 atoms): 51 s on one H200.", "r²SCAN relaxation of carriers that the clean core traps, in the dipole's cell, with a search for lower electronic states, in our DFT code, 2 runs (624 atoms): 420 to 443 s each on 32 vCPUs (AMD EPYC).", "dielectric-dependent r²SCAN hybrid single point of the defect in the dipole's cell, with a search for lower electronic states, in our DFT code (624 atoms): 81 s on one H100.", "dielectric-dependent r²SCAN hybrid single point of the host alone in the dipole's cell, with a search for lower electronic states, in our DFT code (624 atoms): 70 s on one H100.", "r²SCAN relaxation of the host alone in the perfect supercell, with a search for lower electronic states, in our DFT code (576 atoms): 321 s on 32 vCPUs (AMD EPYC).", "r²SCAN relaxation of the defect in the perfect supercell, with a search for lower electronic states, in our DFT code, 6 runs (576 atoms): 46 to 73 s each on one H100.", "HSE06 single point of the defect in the perfect supercell, with a search for lower electronic states, in our DFT code, 5 runs (576 atoms): 55 to 68 s each on one H100.", "HSE06 single point of the host alone in the perfect supercell, with a search for lower electronic states, in our DFT code (576 atoms): 47 s on one H100.", "dielectric-dependent r²SCAN hybrid single point of the defect in the perfect supercell, with a search for lower electronic states, in our DFT code (576 atoms): 93 s on one H100.", "dielectric-dependent r²SCAN hybrid single point of the host alone in the perfect supercell, with a search for lower electronic states, in our DFT code (576 atoms): 56 s on one H200."]}